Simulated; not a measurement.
{"formula": "CdGeAs2", "space_group": "I-42d", "property": "the elastic constants, and the bulk, shear and Young's moduli", "method": {"name": "small strains, starting from the crystal as relaxed in revPBE", "program": "our DFT code", "run_in": "revPBE", "as_run": ["Our DFT code strained the relaxed crystal, in revPBE."], "in_general": "The cell is strained slightly along each independent direction, its atoms are relaxed, and the elastic constants are read from the stresses, in the ground state's own method and magnetic order. The moduli are Hill's means for a dense polycrystal at 0 K. They say how a perfect crystal gives at first, and nothing of when it yields or breaks. Our DFT code, VASP or ABINIT gives the forces and stresses, and our own scripts fit the constants to them. Outside our DFT code they also relax the atoms, and they correct VASP's stress for its cutoff."}, "notes": ["Our DFT code strained the relaxed crystal, in revPBE."], "values": {"bulk_modulus_in_GPa": 48, "shear_modulus_in_GPa": 26, "Young's_modulus_in_GPa": 67}, "structure": {"cell": {"a": 6.103, "c": 11.56}, "sites": [["Cd", "4a", 0, 0, 0], ["Ge", "4b", 0, 0, 0.5], ["As", "8d", 0.2777, 0.25, 0.125]], "relaxed_in": "revPBE", "starting_structure": "a calculated one from the Materials Project"}, "notes_on_the_results": {"notes": ["Elastic constants in GPa (atoms relaxed under strains of about 1%, x along a and y in the plane of a and b): C₁₁ = 74.7, C₁₂ = 35.6, C₁₃ = 37.3, C₃₃ = 66.7, C₄₄ = 35.3, C₆₆ = 33.1.", "A polycrystal, by Hill's mean: bulk modulus 48.5 GPa, shear modulus 26.3 GPa, Young's modulus 66.8 GPa, Poisson's ratio 0.27."]}, "run_times": {"this_calculation": ["Our DFT code, revPBE relaxation in a fixed cell for the elastic constants, 4 runs (8 atoms, 11×11×11 k-mesh): from 45 s (5 steps) to 72 s (4 steps) on 16 vCPUs (AMD EPYC), summing to 3.9 min."]}}